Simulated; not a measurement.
{"formula": "CaMnInBr5", "space_group": "C2/c", "property": "refractive index and optical absorption", "method": {"name": "r²SCAN+U+rVV10 by independent particles, moved to HSE06's gap, without excitons, local fields, phonons or spin–orbit coupling", "program": "dft", "known_error": "We have no test on magnets, and in our tests on 54 other crystals with direct gaps over 1.2 eV, it missed the refractive index measured below the gap by 3% on average."}, "notes": ["In a magnet one shift for all transitions is crude, and those within an ion's own shell, which colour many such crystals, are missing.", "Spin–orbit coupling, which is left out, may change the gap and this spectrum.", "The onsets share the error of HSE06's gap. We have no test on such salts of divalent manganese, and in our tests on ten ionic halides without moments, to which it gave 4 to 6 eV, HSE06 was 1.1 to 2.6 eV narrower than the measured band gap.", "Coordinates of k are in the reciprocal axes of the conventional cell.", "The remaining notes are on the crystal's structure and ground state.", "In our tests on five chlorides and bromides, the gap in r²SCAN with a U was up to 1.5 eV too narrow.", "r²SCAN+U+rVV10 can choose the wrong magnetic order, or give one to a crystal that really has none."], "caution": "The crystal's structure or ground state is in some doubt; see the notes after the results.", "values": {"refractive_index_at_long_wavelengths": 1.89, "electronic_permittivity": 3.59, "refractive_index_at_589_nm": 1.95, "refractive_index_at_589_nm_by_polarisation": {"at 15° from c": 1.92, "at 37° from a": 1.97, "along b": 1.97}, "birefringence_at_long_wavelengths": 0.047, "birefringence_at_589_nm": 0.053, "abbe_number": 21, "onset_of_direct_absorption_at_1_per_μm_eV": 4.32, "onset_above_band_gap_eV": 0.23, "onset_of_direct_absorption_at_10_per_μm_eV": 4.5, "direct_absorption_at_589_nm_per_μm": 0, "efficiency_of_an_ideal_solar_cell_0.5_μm_thick_by_direct_absorption_percent": 0.0}, "structure": {"cell": {"a": 9.245, "b": 12.42, "c": 10.101, "beta": 112.07}, "sites": [["Ca", "4a", 0, 0, 0], ["Mn", "4e", 0, 0.321, 0.25], ["In", "4e", 0, 0.6548, 0.25], ["Br", "4e", 0, 0.9044, 0.25], ["Br", "8f", 0.1306, 0.2076, 0.1211], ["Br", "8f", 0.1822, 0.4313, 0.4545]], "relaxed_in": "r²SCAN+U+rVV10 (U = 1.7 eV on Mn)", "starting_structure": "a calculated one from the Alexandria database"}, "ground_state": {"method": "r²SCAN+U+rVV10", "program": "dft", "energy_above_hull_meV_per_atom": 63, "magnetic_order": "antiferromagnetic", "kind_of_order_is_decided_in_this_method": false}, "notes_on_the_results": {"notes": ["Every transition is moved up by 0.59 eV, which makes the least direct gap 4.12 eV, as in HSE06. The band gap in HSE06 is 4.09 eV, and without phonons nothing is absorbed between the two.", "The transition across r²SCAN+U+rVV10's least direct gap, at a point near k = (0.2, 0, −0.24), is weak: its Kane energy 2|p|²/m is 0.06 eV, as a mean over polarisations. The first transition at that point whose mean Kane energy is 1 eV or more lies 1.34 eV higher.", "Some polarisation reaches 1 per μm at 4.29 eV, and at 4.39 eV all of them do, a spread of 0.10 eV. The first polarisation lies along a and the last at 35° from c, 79° apart.", "Up to 11 eV, the mean ε₂, smoothed by 0.1 eV, has peaks of 5.1 at 5.9 eV and 4.2 at 7.0 eV.", "The remaining notes are on the crystal's structure and ground state.", "The magnetic order is undecided, since the lowest states are too close to rank with confidence.", "The gap depends on the order: in r²SCAN+U+rVV10 and on the same k-points, another state, with a net moment of 5.0 μB per formula unit, has a gap that is 0.06 eV narrower."]}, "run_times": {"this_property": ["HSE06 single point with band energies (16 atoms, 12 k-points, bands at 6 k-points, spin-polarised): 94 s on 16 vCPUs (Intel Xeon).", "r²SCAN+U+rVV10 single point with independent-particle optics (16 atoms, 84 k-points, 186 bands, k·p interpolation between the k-points, spin-polarised): 90 s on 16 vCPUs (AMD EPYC).", "r²SCAN+U+rVV10 single point with independent-particle optics (16 atoms, 84 k-points, 1 k-point for the optics, 64 empty bands, spin-polarised): 2.0 min on 16 vCPUs (Intel Xeon).", "Together these used 82 vCPU-minutes."]}}